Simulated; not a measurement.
{"formula": "HfNi9Sn2", "space_group": "P4/mmm", "property": "relaxed structure and formation energy", "method": {"name": "r²SCAN", "program": "dft", "known_error": "On alloys and other crystals with few anions or none in our tests, it missed measured formation enthalpies by 0.05 eV per atom and volumes by 1.5% on average. Its competing phases and elements may have used any of our builds. Put on one zero, their energies agreed within 0.13 meV per atom in nine of ten, but about one magnetic run in fifty ended in another state."}, "notes": ["A learned potential took the relaxation's first steps, and DFT finished it. No distortion of lower symmetry was looked for, except any that an order of spins or orbitals brings, so the crystal may be unstable against one.", "The values with spin–orbit coupling rest on a further run, with no atom moved. All the others leave it out.", "The hull is built from a list of measured and predicted phases of these elements, in the same method. Most of those were relaxed by a learned potential and then loosely by DFT, which in a few left the potential's cell as it was.", "In our tests the cohesive energies of 22 transition metals missed by 0.4 eV per atom on average, and a compound carries its elements' errors in proportion.", "The states at the Fermi level are averaged over about 0.1 eV.", "A label such as Ni1 counts that element's sites, in the structure's order.", "The formation energy is relative to hcp Hf, ferromagnetic fcc Ni and grey Sn.", "Our list of phases has no other structure of this formula, so none was compared.", "r²SCAN puts grey tin, the reference for Sn, about 0.1 eV per atom too far below white tin, the metal (against the real difference in Mehl et al., arXiv:2010.07168). So a metal's formation energy can be about 0.1 eV too high for each Sn atom, as our fit to measured intermetallics also finds, with a wide scatter. That changes its energy above the hull only where elemental Sn is a competing phase."], "structure": {"cell": {"a": 3.698, "c": 11.017}, "sites": [["Hf", "1a", 0, 0, 0], ["Ni", "1c", 0.5, 0.5, 0], ["Ni", "2e", 0, 0.5, 0.5], ["Ni", "2h", 0.5, 0.5, 0.3347], ["Ni", "4i", 0, 0.5, 0.1664], ["Sn", "2g", 0, 0, 0.3331]], "relaxed_in": "r²SCAN", "before_relaxation": {"source": "a calculated one from the Alexandria database", "space_group": "P4/mmm", "cell": {"a": 3.737, "c": 11.144}, "sites": [["Hf", "1a", 0, 0, 0], ["Ni", "1c", 0.5, 0.5, 0], ["Ni", "2e", 0, 0.5, 0.5], ["Ni", "2h", 0.5, 0.5, 0.3343], ["Ni", "4i", 0, 0.5, 0.1658], ["Sn", "2g", 0, 0, 0.3329]]}}, "values": {"formation_energy_eV_per_atom": -0.251, "energy_above_hull_meV_per_atom": 5, "cohesive_energy_eV_per_atom": 4.81, "band_gap_eV": 0.0, "states_at_fermi_level_per_eV_per_atom": 0.34, "unenhanced_sommerfeld_coefficient_mJ_per_K2_per_mol_of_atoms": 0.8, "density_g_per_cm3": 10.41, "volume_Å3_per_atom": 12.55, "magnetic_order": "none", "formation_energy_with_spin_orbit_eV_per_atom": -0.252, "band_gap_with_spin_orbit_eV": 0.0, "states_at_fermi_level_with_spin_orbit_per_eV_per_atom": 0.35, "dimensions_of_bonding": 3, "is_polar": false, "nearest_neighbours_Å": {"Hf–Ni": 2.6, "Ni–Ni": 2.6, "Ni–Sn": 2.61}, "neighbours": {"Hf": "12 Ni (8 at 2.60 and 4 at 2.61 Å) [cuboctahedron]", "Ni1": "8 Ni at 2.60 Å and 4 Hf at 2.61 Å [cuboctahedron]", "Ni2": "8 Ni (4 at 2.60 and 4 at 2.61 Å) and 4 Sn at 2.61 Å [cuboctahedron]", "Ni3": "8 Ni (4 at 2.60 and 4 at 2.62 Å) and 4 Sn at 2.61 Å [cuboctahedron]", "Ni4": "2 Hf at 2.60 Å, 8 Ni (2 at 2.60, 4 at 2.61 and 2 at 2.62 Å) and 2 Sn at 2.61 Å [cuboctahedron]", "Sn": "12 Ni at 2.61 Å [cuboctahedron]"}, "shortest_distances_of_other_pairs_Å": {"Hf–Sn": 3.67, "Sn–Sn": 3.68, "Hf–Hf": 3.7}, "lowest_mixture_of_other_formulas": [{"formula": "Ni3Sn2", "space_group": "Pnma", "share_of_atoms": 0.417, "formation_energy_eV_per_atom": -0.215, "structure_is_from": "the Materials Project"}, {"formula": "HfNi3", "space_group": "R-3m", "share_of_atoms": 0.333, "formation_energy_eV_per_atom": -0.498, "structure_is_from": "the Materials Project"}, {"formula": "Ni", "share_of_atoms": 0.25}], "energy_above_that_mixture_meV_per_atom": 5}, "notes_on_the_results": {"notes": ["The relaxed crystal is itself among the listed phases, one from Alexandria.", "No lower state came from starting with parallel or opposed spins."]}, "run_times": {"relaxation_and_ground_state": ["The learned potential PET-OMat, first guess at the structure, which DFT may not use (12 atoms): 9 s on 4 vCPUs (AMD EPYC).", "r²SCAN single point, 9 runs (12 atoms): from 13 s (200 k-points, light settings) to 39 s (200 k-points, spin-polarised, light settings) on 4 vCPUs (AMD EPYC), summing to 3.3 min.", "r²SCAN single point, 2 runs (24 atoms, 100 k-points, spin-polarised, light settings): 18 to 27 s each on 16 vCPUs (AMD EPYC).", "r²SCAN relaxation (12 atoms, 256 k-points, 6 steps): 13 s on 16 vCPUs (AMD EPYC).", "r²SCAN single point with band energies (12 atoms, 288 k-points, bands at 149 k-points): 12 s on 16 vCPUs (AMD EPYC).", "r²SCAN single point with density of states (12 atoms, 128 k-points, 1,024-point k-mesh for the density of states): 20 s on 4 vCPUs (AMD EPYC).", "r²SCAN+SOC single point with density of states (12 atoms, 128 k-points, 1,024-point k-mesh for the density of states): 30 s on 16 vCPUs (AMD EPYC).", "Together these used 42 vCPU-minutes."]}}